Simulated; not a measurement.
{"material": "amorphous SiO₂/largely crystalline HfO₂ with an oxide layer of 75% Tb and 25% Ti", "family": "dipole layers between amorphous silica and largely crystalline hafnia", "design": {"dopant": "Ti", "codopant": "Tb", "share": 75}, "added_cations_1e14_per_cm2": {"Tb": 5.44, "Ti": 1.81}, "method": "Learned potentials made this structure. NEP89 quenched the two films, and PET-MAD relaxed them, and then, with every mass set to 25 u, melted the middle of the stack at 5000 K, held it at 3200 K for 4.5 ps, cooled it to 1400 K in 9 ps and then to 100 K, and relaxed it. r²SCAN in our DFT code at 500 eV (PAW, Γ point, dipole correction) then relaxed it for up to 12 steps, towards 0.12 eV/Å. Atoms tagged 0 stayed where the potentials put them, and those tagged 2 moved as one body. The undoped stacks' and crystalline oxides' values were calculated beforehand in our DFT code, with the same PAW files. A threshold shift is the vacuum step of a blank, which is the same stack with a layer of HfO₂, less this stack's. The learned potential is poor for open 4f shells, so it melted Y in place of Tb, and only the DFT relaxation tells the two apart. There Tb is trivalent, with its 4f electrons held in the core, so their levels are left out of the gap.", "check_against_measurements": "This method missed its check: for six elements, differences between mean shifts were 0.32 V off, where 0.25 was allowed and predicting no change gives 0.44. That supports a large change's direction, and not its size. The other quantities are unchecked. No measured shift was compared for Tb. Measured with Ti alone, in other stacks: about +0.25 V for 1 nm of its oxide (Maeng et al., Applied Physics Letters 96, 082905, 2010).", "limits": "There is no silicon channel, gate metal or fixed charge, and the layer was put at the interface by hand. The potentials have no explicit long-range electrostatics. PET-MAD's energies favour large dipoles more than r²SCAN's do, so it probably exaggerates differences between layers. The slab's free faces can set its gap. The melt's height is fixed by an assumed volume for each oxide, which the added thickness mostly repeats.", "note": "This is one small glass. Its step scatters from glass to glass by 0.6 to 1.2 V, depending on the layer, so only the mean of many is a prediction. A state's shares are as our DFT code divides it among the atoms, and another division would give other shares.", "caution": "Some of these results are doubtful; see the notes after them.", "zero_of_the_shifts": "The blank only adds HfO₂ to HfO₂, which should shift nothing, yet its vacuum step lies 0.26 ± 0.05 V from that of the stack with no layer, for an unknown cause. So the zero of these shifts is unsure by about that much, and those from the blank were mostly more negative than the measured ones. This layer's mean shift is negative from the blank and positive from the stack with no layer, so the calculation doesn't show which way it moves a threshold.", "threshold_shift_of_all_cells_V": {"mean": -0.257, "standard_error": 0.068, "cells": 128, "mean_from_the_stack_with_no_layer": 0.008}, "r2SCAN": {"vacuum_step_hafnia_less_silica_eV": -1.079, "slab_gap_eV": 3.6, "highest_filled_state_shares": {"Si": 0.0, "O": 0.95, "Hf": 0.03, "Tb": 0.02, "Ti": 0.0}, "lowest_empty_state_shares": {"Si": 0.0, "O": 0.21, "Hf": 0.04, "Tb": 0.03, "Ti": 0.72}, "threshold_shift_V": -0.394, "largest_force_left_eV_per_angstrom": 0.07, "dopants": {"Tb": {"effective_coordination_number": 5.33, "oxygen_bond_angstrom": 2.286, "share_of_its_oxygens_on_Si": 0.3, "share_of_its_oxygens_on_Hf": 0.67}, "Ti": {"effective_coordination_number": 4.44, "oxygen_bond_angstrom": 1.88, "share_of_its_oxygens_on_Si": 0.0, "share_of_its_oxygens_on_Hf": 0.78}}, "Si_O_Si_bridges": 44, "oxygens_on_one_Si": 8, "O_O_bonds": 0}, "structure_from_the_learned_potentials": {"cell_angstrom": [10.5, 10.5, 29.0], "elements": "Si Si O O O O O Si O O Si O O O Si O O O Si O O Si Si O O O O Si O O O O Si O Si O Si O Si O O O O O Si O Si Si Si O O Si Si O O O O O O Si O O O O O Si O Si Si O Si O O O O Hf O Hf Hf Hf O O O O O O Hf Hf Hf O O O Hf Hf Hf O O O O O Hf O O O O Hf Hf O O Hf O Hf O O O Hf Hf O O O Hf Hf O O Hf O Hf Hf O Hf O Hf O O O O O O O O O O O O O O Tb Tb Tb O O Tb O O Ti O O Ti O O O O Tb Tb O", "tags": "000111010100000011001001000110110001111011011111100000000101101100010110222122122112112112122112112122221111222212121212121111222122111111112222111111111111111111111", "positions_angstrom": [[7.484, 8.54, 6.201], [7.099, 0.85, 6.19], [1.597, 6.34, 5.859], [6.052, 2.541, 10.971], [5.018, 4.614, 12.235], [5.443, 0.303, 12.015], [4.735, 9.194, 8.868], [2.08, 9.239, 11.727], [6.748, 2.186, 5.324], [9.942, 2.684, 11.564], [2.865, 2.581, 6.326], [6.34, 3.605, 7.434], [8.898, 7.745, 6.248], [1.711, 3.65, 5.89], [1.023, 4.974, 6.501], [5.766, 0.5, 7.09], [4.187, 4.107, 14.723], [9.342, 8.236, 13.868], [5.43, 6.338, 5.965], [4.28, 2.982, 5.686], [3.885, 1.302, 10.022], [6.027, 9.98, 8.34], [9.657, 0.68, 8.02], [10.031, 4.568, 9.797], [5.428, 6.012, 7.58], [2.886, 7.628, 7.816], [1.308, 4.886, 8.103], [3.744, 4.098, 13.181], [1.416, 6.248, 10.456], [9.919, 5.189, 6.309], [6.454, 0.391, 9.595], [10.307, 3.125, 14.373], [6.574, 5.019, 8.217], [10.076, 2.051, 8.814], [5.82, 3.424, 5.893], [1.629, 2.802, 10.167], [5.368, 1.054, 10.629], [1.844, 1.335, 14.465], [1.532, 6.27, 12.097], [6.456, 7.503, 5.535], [4.001, 3.904, 9.958], [9.213, 8.102, 11.258], [7.07, 8.876, 7.749], [2.0, 7.794, 12.486], [5.397, 4.033, 10.766], [6.41, 4.882, 9.823], [9.175, 7.183, 12.661], [3.231, 1.109, 13.655], [9.524, 9.692, 10.925], [3.097, 2.569, 7.926], [2.08, 8.963, 5.73], [1.762, 10.338, 6.56], [2.645, 7.499, 6.211], [8.332, 1.097, 7.21], [2.472, 10.2, 8.004], [7.482, 9.965, 5.39], [10.321, 6.966, 8.26], [2.638, 8.887, 10.261], [4.007, 6.961, 5.522], [0.503, 5.747, 9.213], [2.831, 10.355, 12.632], [2.395, 1.121, 5.806], [9.485, 10.094, 9.316], [2.499, 5.125, 12.739], [0.201, 0.15, 6.89], [9.241, 6.435, 7.138], [7.943, 5.784, 7.83], [10.493, 3.004, 10.088], [3.154, 8.936, 8.738], [0.592, 9.943, 11.518], [3.09, 2.641, 9.517], [5.884, 4.93, 5.237], [5.611, 4.279, 21.746], [5.613, 7.779, 21.74], [8.139, 0.786, 21.94], [0.78, 7.84, 19.605], [8.136, 7.784, 21.937], [4.354, 0.779, 23.324], [2.594, 0.983, 19.058], [9.604, 4.282, 23.336], [2.884, 7.776, 21.931], [1.278, 6.346, 16.124], [10.125, 6.312, 18.826], [0.364, 0.792, 21.742], [2.643, 1.632, 17.174], [6.06, 7.65, 18.796], [4.356, 4.277, 23.329], [5.557, 9.868, 15.795], [9.907, 6.098, 16.74], [5.644, 2.531, 23.703], [8.018, 6.09, 12.916], [0.36, 4.279, 21.752], [9.605, 7.782, 23.324], [7.948, 8.299, 18.39], [7.932, 3.442, 18.759], [3.205, 2.525, 23.758], [1.828, 9.551, 20.135], [3.91, 8.681, 15.984], [0.396, 9.534, 23.686], [7.125, 0.168, 14.702], [1.773, 9.53, 22.219], [0.362, 7.778, 21.742], [2.888, 0.782, 21.933], [3.206, 9.527, 23.744], [9.818, 4.056, 17.662], [6.028, 0.82, 19.222], [3.505, 4.116, 19.786], [6.33, 3.884, 17.526], [8.455, 6.037, 23.757], [9.608, 0.783, 23.327], [5.615, 0.789, 21.744], [1.769, 2.529, 22.232], [7.627, 6.438, 17.244], [5.644, 9.53, 23.691], [6.801, 2.48, 20.15], [7.021, 6.032, 22.229], [9.533, 0.767, 19.678], [8.136, 4.282, 21.949], [9.47, 8.121, 16.806], [3.206, 6.032, 23.755], [3.102, 7.026, 16.648], [7.023, 9.534, 22.228], [0.536, 0.915, 18.434], [5.536, 0.887, 17.21], [8.596, 9.338, 15.346], [9.608, 2.845, 19.934], [4.353, 7.777, 23.319], [1.768, 6.026, 22.231], [8.457, 9.533, 23.755], [0.466, 4.351, 19.404], [0.395, 6.034, 23.703], [7.02, 2.533, 22.234], [4.25, 10.252, 19.329], [1.689, 5.955, 20.237], [4.286, 2.413, 19.129], [6.649, 8.181, 15.035], [7.319, 5.224, 19.604], [9.64, 9.102, 19.421], [7.11, 9.768, 19.993], [8.127, 1.331, 18.398], [8.457, 2.532, 23.763], [5.644, 6.031, 23.696], [0.396, 2.529, 23.706], [2.885, 4.278, 21.946], [7.654, 3.359, 13.616], [4.856, 6.021, 16.691], [0.588, 1.889, 16.281], [4.235, 8.105, 19.833], [7.073, 1.314, 12.946], [4.469, 0.916, 14.698], [1.875, 2.661, 20.164], [4.511, 2.694, 16.541], [4.524, 5.758, 19.451], [2.492, 7.707, 18.398], [9.105, 4.318, 13.664], [7.288, 9.532, 17.086], [3.426, 2.517, 12.774], [6.092, 5.778, 18.305], [9.867, 0.399, 15.173], [2.204, 4.334, 18.312], [8.742, 0.185, 11.953], [10.493, 6.091, 12.665], [0.056, 1.25, 13.123], [6.701, 6.115, 15.139], [8.85, 5.299, 15.221]]}, "structure_after_r2SCAN": {"cell_angstrom": [10.5, 10.5, 29.0], "elements": "Si Si O O O O O Si O O Si O O O Si O O O Si O O Si Si O O O O Si O O O O Si O Si O Si O Si O O O O O Si O Si Si Si O O Si Si O O O O O O Si O O O O O Si O Si Si O Si O O O O Hf O Hf Hf Hf O O O O O O Hf Hf Hf O O O Hf Hf Hf O O O O O Hf O O O O Hf Hf O O Hf O Hf O O O Hf Hf O O O Hf Hf O O Hf O Hf Hf O Hf O Hf O O O O O O O O O O O O O O Tb Tb Tb O O Tb O O Ti O O Ti O O O O Tb Tb O", "tags": "000111010100000011001001000110110001111011011111100000000101101100010110222122122112112112122112112122221111222212121212121111222122111111112222111111111111111111111", "positions_angstrom": [[7.484, 8.54, 6.201], [7.099, 0.85, 6.19], [1.597, 6.34, 5.859], [6.021, 2.589, 10.85], [5.008, 4.695, 12.172], [5.444, 0.385, 11.986], [4.735, 9.194, 8.868], [2.086, 9.189, 11.679], [6.748, 2.186, 5.324], [9.804, 2.757, 11.51], [2.865, 2.581, 6.326], [6.34, 3.605, 7.434], [8.898, 7.745, 6.248], [1.711, 3.65, 5.89], [1.023, 4.974, 6.501], [5.766, 0.5, 7.09], [4.032, 4.125, 14.584], [9.447, 8.184, 13.53], [5.43, 6.338, 5.965], [4.28, 2.982, 5.686], [3.842, 1.309, 9.993], [6.027, 9.98, 8.34], [9.657, 0.68, 8.02], [10.026, 4.608, 9.772], [5.428, 6.012, 7.58], [2.886, 7.628, 7.816], [1.308, 4.886, 8.103], [3.706, 4.114, 13.034], [1.48, 6.3, 10.357], [9.919, 5.189, 6.309], [6.444, 0.41, 9.582], [10.2, 2.996, 14.143], [6.574, 5.019, 8.217], [10.076, 2.051, 8.814], [5.82, 3.424, 5.893], [1.587, 2.801, 10.188], [5.329, 1.089, 10.583], [1.965, 1.561, 14.283], [1.523, 6.266, 11.992], [6.456, 7.503, 5.535], [3.959, 3.944, 9.925], [9.22, 8.02, 10.966], [7.07, 8.876, 7.749], [1.991, 7.766, 12.468], [5.367, 4.083, 10.716], [6.404, 4.93, 9.813], [9.16, 7.123, 12.367], [3.308, 1.188, 13.463], [9.558, 9.607, 10.774], [3.097, 2.569, 7.926], [2.08, 8.963, 5.73], [1.762, 10.338, 6.56], [2.645, 7.499, 6.211], [8.332, 1.097, 7.21], [2.472, 10.2, 8.004], [7.482, 9.965, 5.39], [10.321, 6.966, 8.26], [2.719, 8.822, 10.265], [4.007, 6.961, 5.522], [0.513, 5.77, 9.187], [2.734, 10.402, 12.546], [2.395, 1.121, 5.806], [9.486, 10.04, 9.197], [2.448, 5.09, 12.587], [0.201, 0.15, 6.89], [9.241, 6.435, 7.138], [7.943, 5.784, 7.83], [10.454, 3.043, 10.056], [3.154, 8.936, 8.738], [0.619, 9.837, 11.338], [3.057, 2.662, 9.516], [5.884, 4.93, 5.237], [5.795, 4.296, 21.258], [5.797, 7.796, 21.251], [8.322, 0.802, 21.452], [0.937, 7.832, 19.095], [8.319, 7.8, 21.449], [4.538, 0.796, 22.835], [2.702, 0.908, 18.74], [9.788, 4.298, 22.847], [3.068, 7.793, 21.442], [1.419, 6.346, 15.596], [10.302, 6.275, 18.364], [0.548, 0.809, 21.254], [2.731, 1.476, 16.878], [6.27, 7.657, 18.448], [4.54, 4.294, 22.84], [5.706, 9.891, 15.384], [10.083, 6.118, 16.276], [5.828, 2.548, 23.215], [7.943, 6.119, 12.567], [0.544, 4.296, 21.264], [9.788, 7.799, 22.836], [8.131, 8.283, 17.976], [8.107, 3.464, 18.234], [3.389, 2.542, 23.27], [2.048, 9.496, 19.66], [4.039, 8.695, 15.461], [0.58, 9.551, 23.198], [7.282, 0.247, 14.387], [1.956, 9.547, 21.731], [0.546, 7.795, 21.253], [3.072, 0.799, 21.444], [3.389, 9.544, 23.256], [10.014, 4.026, 17.177], [6.153, 0.84, 18.77], [3.671, 4.129, 19.323], [6.432, 3.916, 17.107], [8.638, 6.054, 23.268], [9.792, 0.8, 22.838], [5.799, 0.806, 21.256], [1.952, 2.546, 21.744], [7.782, 6.46, 16.781], [5.828, 9.547, 23.202], [7.047, 2.459, 19.664], [7.204, 6.048, 21.74], [9.517, 0.767, 19.266], [8.32, 4.299, 21.461], [9.644, 8.123, 16.403], [3.39, 6.049, 23.266], [3.251, 7.036, 16.108], [7.207, 9.551, 21.739], [0.645, 0.851, 18.163], [5.686, 0.879, 16.814], [8.705, 9.324, 14.976], [9.747, 2.866, 19.475], [4.537, 7.793, 22.83], [1.952, 6.043, 21.743], [8.641, 9.55, 23.267], [0.643, 4.324, 18.93], [0.578, 6.051, 23.214], [7.204, 2.55, 21.746], [4.445, 10.221, 18.929], [1.905, 5.939, 19.741], [4.448, 2.387, 18.74], [6.8, 8.237, 14.597], [7.522, 5.242, 19.125], [9.824, 9.075, 18.973], [7.424, 9.887, 19.509], [8.346, 1.403, 17.799], [8.64, 2.549, 23.274], [5.828, 6.048, 23.207], [0.58, 2.546, 23.217], [3.068, 4.295, 21.458], [7.565, 3.496, 13.38], [5.041, 6.132, 16.242], [0.612, 1.854, 16.091], [4.342, 8.056, 19.349], [7.263, 1.426, 12.663], [4.548, 0.987, 14.47], [2.026, 2.696, 19.696], [4.515, 2.67, 16.265], [4.686, 5.754, 18.967], [2.629, 7.698, 17.856], [9.158, 4.214, 13.318], [7.42, 9.5, 16.685], [3.499, 2.551, 12.522], [6.27, 5.804, 17.841], [10.068, 0.312, 14.821], [2.404, 4.274, 17.804], [8.83, 0.133, 11.776], [10.458, 6.016, 12.411], [0.246, 1.192, 12.913], [6.834, 6.116, 14.664], [9.012, 5.341, 14.781]]}, "notes_on_the_results": {"known_limit": "Where our DFT code holds a lanthanide's 4f shell in the core, it uses pslibrary's PAW files with an added f projector. That projector was set by agreement with VASP, so a repeat in VASP isn't wholly independent. "}, "run_times": ["melt and quench of 2 cells with the learned potential PET-MAD, 64 runs (165 atoms): 2,053 to 5,616 s each on 4 vCPUs (AMD EPYC, Intel Xeon).", "r²SCAN relaxation in our DFT code, 128 runs (165 atoms): 130 to 933 s each on 16 vCPUs (AMD EPYC, Intel Xeon).", "HSE06 single point in our DFT code, 4 runs (165 atoms): 661 to 766 s each on 16 vCPUs (AMD EPYC)."]}